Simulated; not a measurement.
{"formula": "HoZrSb", "space_group": "I4/mmm", "property": "plasma frequency and Fermi velocity", "method": {"name": "r²SCAN+rVV10", "program": "Our DFT code and BoltzTraP2 26.3.1", "known_error": "In our tests on 28 metals, its plasma frequencies missed the measured ones by 13% in the median and were mostly too high, most of all in the magnets Fe and FeSn, at 1.7 and 2.6 times the measured."}, "notes": ["BoltzTraP2 interpolated the bands from 918 irreducible k-points. The sums over the Fermi surface are at 300 K, without spin–orbit coupling. The plasma frequency is Drude's, unscreened. All electrons are taken to have one mean free path λ, which isn't calculated. Correlations that make electrons heavier are left out.", "These are the figures of the magnetic order that is given, and can change much with that order.", "The remaining notes are on the crystal's structure and ground state.", "Ho is calculated as trivalent, with its 4f electrons held in the core, so their moment and levels are left out. Its PAW file is pslibrary's, regenerated with an added f projector that was set by agreement with VASP.", "The ground state's values with spin–orbit coupling are our DFT code's without it, plus the changes that VASP finds in r²SCAN, since our DFT code can't add it with our PAW files that hold 4f electrons in the core."], "caution": "The crystal's structure or ground state is in some doubt; see the notes after the results.", "structure": {"cell": {"a": 4.24, "c": 16.494}, "sites": [["Ho", "4e", 0, 0, 0.1766], ["Zr", "4c", 0, 0.5, 0], ["Sb", "4e", 0, 0, 0.366]], "relaxed_in": "r²SCAN+rVV10", "starting_structure": "a calculated one from the Materials Project"}, "values": {"plasma_frequency_eV": 3.33, "rms_fermi_velocity_1e5_m_per_s": 3.33, "resistivity_times_mean_free_path_1e-16_ohm_m2": 16.6, "lowest_plasma_frequency_eV": 2.68, "highest_plasma_frequency_eV": 3.61, "resistivity_times_mean_free_path_along_best_axis_1e-16_ohm_m2": 14.3, "resistivity_times_mean_free_path_along_worst_axis_1e-16_ohm_m2": 24.6, "spin_polarisation_of_current_percent": 10}, "ground_state": {"method": "r²SCAN+rVV10", "program": "our DFT code", "energy_above_hull_meV_per_atom": 0, "magnetic_order_without_4f_moments": "ferromagnetic", "kind_of_order_is_decided_in_this_method": false}, "notes_on_the_results": {"notes": ["The plasma frequency is 3.61 eV in the ab plane and 2.68 along c, with a root mean square of 3.33.", "The resistivity times λ is 14.3 × 10⁻¹⁶ Ω m² in the ab plane and 24.6 along c, with a harmonic mean of 16.6.", "The mean plasma frequency is 2.47 eV for the majority spin and 2.23 eV for the minority spin, which add in squares. In these sums the two spins have 0.44 and 0.50 states per eV and atom, with root-mean-square velocities of 3.60 and 3.08 × 10⁵ m/s. With one relaxation time, the current's spin polarisation is 10%, in favour of the majority spin.", "The remaining notes are on the crystal's structure and ground state.", "The magnetic order is undecided, since the lowest states are too close to rank with confidence. DFT often gives a metal weak moments, outside its 4f shells, that the real one lacks, so this one's may not be real."]}, "run_times": {"this_property": ["Our DFT code, r²SCAN+rVV10 single point with band energies, 7 runs (6 atoms, 576 k-points, spin-polarised): from 12 s (bands at 60 k-points) to 22 s (bands at 320 k-points) on 16 vCPUs (AMD EPYC), summing to 2.2 min.", "BoltzTraP2, band interpolation and Boltzmann transport, 4 runs (6 atoms, 10 bands): from 5 s (60 irreducible k-points) to 14 s (918 irreducible k-points) on 4 vCPUs (AMD EPYC), summing to 32 s.", "Together these used 38 vCPU-minutes."]}}